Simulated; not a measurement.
{"formula": "AsS", "space_group": "P2_12_12_1", "property": "relaxed structure and formation energy", "method": {"name": "r²SCAN+rVV10", "program": "dft", "known_error": "On crystals of molecules or chains in our tests, it missed measured formation enthalpies by 0.07 eV per atom and volumes by 3% on average. Its competing phases and elements may have used any of our builds. Put on one zero, their energies agreed within 0.13 meV per atom in nine of ten, but about one magnetic run in fifty ended in another state."}, "notes": ["The hull is built from a list of measured and predicted phases of these elements, in the same method. Most of those were relaxed by a learned potential and then loosely by DFT, which in a few left the potential's cell as it was.", "A label such as As1 counts that element's sites, in the structure's order.", "The formation energy is relative to grey As and orthorhombic S₈.", "The gap in r²SCAN+rVV10 is typically 20 to 30% too narrow, by our tests."], "caution": "Some of these results are doubtful; see the notes after them.", "values": {"formation_energy_eV_per_atom": -0.041, "energy_above_hull_meV_per_atom": 122, "cohesive_energy_eV_per_atom": 3.11, "band_gap_eV": 1.85, "gap_is_direct": false, "least_direct_gap_eV": 1.89, "density_g_per_cm3": 3.21, "volume_Å3_per_atom": 27.66, "magnetic_order": "none", "dimensions_of_bonding": 1, "is_polar": false, "nearest_neighbours_Å": {"As–S": 2.23}, "neighbours": {"As1": "2 S at 2.27 Å and 1 As at 2.47 Å", "As2": "2 S at 2.23 and 2.28 Å and 1 As at 2.47 Å", "S1": "2 As at 2.27 and 2.28 Å (96° apart)", "S2": "2 As at 2.23 and 2.27 Å (66° apart)"}, "lowest_mixture_of_other_formulas": [{"formula": "As8S9", "space_group": "P2/c", "share_of_atoms": 0.944, "formation_energy_eV_per_atom": -0.16, "structure_is_from": "the Materials Project"}, {"formula": "As", "share_of_atoms": 0.056}], "energy_above_that_mixture_meV_per_atom": 110}, "measured": ["Measured on AsS (P21/c): band gap 2.4 eV (single crystal, photoconductivity threshold).", "Measured on As4S4 (α-realgar, P21/c): band gap 2.4 eV.", "Measured on AsS (realgar, P21/c): band gap 2.5 eV.", "Measured on AsS (realgar, P21/c): density 3.591 g/cm³ (298 K, X-ray).", "Measured on AsS (realgar, P21/c): density 3.59 g/cm³ (X-ray cell).", "Measured on As4S4 (P21/c): density 3.5 g/cm³.", "Measured on AsS (realgar (β)): formation enthalpy -33.6 kJ/mol (298 K).", "Measured on AsS (β, realgar): formation enthalpy -31 kJ/mol (298.15 K).", "Measured on AsS (α, realgar, P21/c): formation enthalpy -31.8 kJ/mol (298.15 K).", "Measured on AsS (P21/c): volume 24.90 Å³/atom (296 K, diffraction).", "Measured on AsS (P21/c): volume 24.99 Å³/atom (293 K, diffraction).", "Measured on AsS (P21/c): volume 25.11 Å³/atom (293 K, diffraction)."], "structure": {"cell": {"a": 5.505, "b": 8.375, "c": 9.6}, "sites": [["As", "4a", 0.152, 0.1911, 0.2017], ["As", "4a", 0.25, 0.7939, 0.2291], ["S", "4a", 0.2269, 0.0102, 0.3728], ["S", "4a", 0.2045, 0.6028, 0.3892]], "relaxed_in": "r²SCAN+rVV10", "before_relaxation": {"source": "a calculated one from the Alexandria database", "space_group": "P2_12_12_1", "cell": {"a": 5.826, "b": 9.162, "c": 11.04}, "sites": [["As", "4a", 0.1503, 0.1783, 0.1998], ["As", "4a", 0.2086, 0.8098, 0.2409], ["S", "4a", 0.1602, 0.0149, 0.3567], ["S", "4a", 0.2019, 0.6384, 0.3866]]}}, "notes_on_the_results": {"notes": ["DFT reaches this structure both by itself and after a learned potential has taken the relaxation's first steps. No distortion of lower symmetry was looked for, except any that an order of spins or orbitals brings, so the crystal may be unstable against one.", "The crystal's relaxation moved far from the starting structure.", "The strongest bonds, judged by their lengths, form chains, and the shortest contact between those is As–As at 3.47 Å.", "The crystal lies 122 meV per atom above another structure of this formula, a measured one (COD 4102905) in space group P2_1/c, made of separate As₄S₄ molecules. That structure has a formation energy of −0.163 eV per atom and 25.0 Å³ per atom, and is listed with 32 atoms in its primitive cell. On its own mesh of k-points, that structure's gap is 1.8 eV in r²SCAN+rVV10.", "No moments survive from a start with parallel spins.", "The band gap is indirect, from a point near k = (0, 0, 0.25) to a point near k = (0, 0.21, 0). At their nearest, the two edges' k-points lie 0.23 Å⁻¹ apart. The least direct gap lies at Γ. Here k is in the reciprocal axes of the conventional cell."]}, "run_times": {"relaxation_and_ground_state": ["The learned potential PET-MAD, first guess at the structure, which DFT may not use (16 atoms): 16 s on 4 vCPUs (AMD EPYC).", "r²SCAN+rVV10 single point, 2 runs (16 atoms, spin-polarised): 29 s (24 k-points) and 30 s (16 k-points) on 4 vCPUs (AMD EPYC).", "r²SCAN+rVV10 relaxation, 3 runs (16 atoms): from 9 s (24 k-points, 2 steps) to 27 s (90 k-points, 7 steps) on 16 vCPUs (AMD EPYC), summing to 60 s.", "r²SCAN+rVV10 relaxation, 2 runs (16 atoms, 12 k-points): 29 s (8 steps) and 33 s (5 steps) on 4 vCPUs (AMD EPYC).", "r²SCAN+rVV10 single point with band energies, 2 runs (16 atoms, 24 k-points): 11 s (bands at 25 k-points) and 14 s (bands at 37 k-points) on 16 vCPUs (AMD EPYC).", "Together these used 32 vCPU-minutes."]}}